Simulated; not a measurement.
{"series": "the step the O vacancy + H₂ → 2 H on its cations, at the O vacancy of amorphous HfO₂ in a stack of HfO₂ on Si(001), by its depth at interface 1, the upper (001) face of Si under HfO₂", "what_changes": "its depth, and with it the local bonds and strain, which differ from site to site", "about": "These values are gathered from the members' own records, and the series may have further members that aren't given here. A pair of members is compared in the methods that have both. The methods disagree on it if two put it in opposite orders, each by more than any stated margin, and it's otherwise too close to tell if one is within that margin. Signs are counted likewise. A percentage is null where the mean size is within the margin. Agreement between methods doesn't show that they're right.", "quantities": [{"quantity": "the barrier from the start, in eV", "methods_and_checks": ["Plane-wave PAW DFT, with waves that fade out about a cutoff of 510 eV and end at 561, the one k-point (¼, ¼, ¼) and 0.01 eV of Gaussian smearing. A learned potential proposed each route, and r²SCAN and HSE06 each relaxed its ends and its elastic band, unless a member's note says otherwise. The other hybrids are single points on HSE06's path, and the other functionals on r²SCAN's. Each member has its own lowest route, so the partner atoms can differ, as well as what the series changes. A route has a start and an end. Each is this route's own local minimum, with the reactants or the products side by side, and their lowest form can lie well under it. A site alone was relaxed once from the clean stack's structure, with no search for lower forms. Against 10 measured activation energies of H₂'s reaction with dangling bonds and of the H's loss, with zero-point terms, HSE06 was 0.35 eV off on average (16% of their size). That missed our marks, but beat predicting no change between like cases. The others' mean misses were: HISS 0.36 eV (17%), r²SCAN 0.39 eV (18%). At the Si and Ge of a channel, its barriers counted from H₂ in the gas were on average 0.33 eV too low (21%), and its energies to free an H atom 0.48 eV too high (18%). Some of the measured barriers count from H₂ dissolved in the oxide, which could move that first error by 0.1 eV (6%) either way. Those are all in Si, SiGe, SiC or SiO₂, and no other material's, passivant's or step's energy was checked."], "members": [{"member": "at a depth of 1.1 Å (O109, which was bonded to two Hf and one Si)", "note": "In HSE06 and r²SCAN the step between the relaxed ends differs from its name, as Si98–H239 also forms. In HSE06 the program warned that an end may lie above its minimum, which would make the barrier from it too low. In HSE06 the path passes a well of at least 0.47 eV, so it is more than one step, and only one of its tops was climbed. In HSE06 the path dips at least 0.07 eV under its end on that side of the top, so the barrier from that dip is higher. In r²SCAN the path passes a well of at least 0.38 eV, so it is more than one step, and only one of its tops was climbed. In r²SCAN another route's start, with the reactants placed otherwise, lies 0.06 eV under this one's, so the barrier from there is that much higher. The two paths differ in whether Hf224–H238 changes, so some of the functionals' spread may come from that.", "HSE06": 0.61, "HISS": 0.7, "r²SCAN": 0.54, "r²SCAN+rVV10": 0.55, "RPBE": 0.57}, {"member": "at a depth of 2.7 Å (O226, which was bonded to three Hf)", "note": "In HSE06 and r²SCAN the start reacted as it relaxed, so it was relaxed again with Hf224–H238, Hf166–H239 and Hf138–H238 held apart, at about a learned potential's distance. It is no minimum, and energies that count from it depend on that distance. In HSE06 and r²SCAN the start's H₂ is stretched, so it is bound to the site and not free. In HSE06 and r²SCAN the program warned that the band's barrier is doubtful. In HSE06 and r²SCAN no point of the path is higher than its start, which stands for the top.", "HSE06": 0.0, "HISS": 0.0, "r²SCAN": 0.0, "r²SCAN+rVV10": 0.0, "RPBE": 0.0}, {"member": "at a depth of 6.5 Å (O140, which was bonded to three Hf)", "note": "In HSE06 and r²SCAN the start reacted as it relaxed, so it was relaxed again with Hf190–H239, Hf148–H238 and Hf171–H238 held apart, at about a learned potential's distance. It is no minimum, and energies that count from it depend on that distance. In HSE06 and r²SCAN the start's H₂ is stretched, so it is bound to the site and not free. In HSE06 and r²SCAN the program warned that the band's barrier is doubtful. In HSE06 and r²SCAN no point of the path is higher than its start, which stands for the top.", "HSE06": 0.0, "HISS": 0.0, "r²SCAN": 0.0, "r²SCAN+rVV10": 0.0, "RPBE": 0.0}], "agreement": {"margin": 0.05, "all methods": {"on_each_member's_sign": {"agree": 1, "disagree": 0, "too_close_to_tell": 2}, "on_each_pair's_order": {"agree": 2, "disagree": 0, "too_close_to_tell": 1}}, "HISS against HSE06": {"on_each_member's_sign": {"agree": 1, "disagree": 0, "too_close_to_tell": 2}, "on_each_pair's_order": {"agree": 2, "disagree": 0, "too_close_to_tell": 1}, "mean_difference": 0.03, "mean_absolute_difference_as_percent_of_the_mean_size": 14.8, "mean_absolute_difference_in_changes_between_members_as_percent_of_their_mean_size": 14.8}, "r²SCAN against HSE06": {"on_each_member's_sign": {"agree": 1, "disagree": 0, "too_close_to_tell": 2}, "on_each_pair's_order": {"agree": 2, "disagree": 0, "too_close_to_tell": 1}, "mean_difference": -0.0233, "mean_absolute_difference_as_percent_of_the_mean_size": 11.5, "mean_absolute_difference_in_changes_between_members_as_percent_of_their_mean_size": 11.5}, "r²SCAN+rVV10 against HSE06": {"on_each_member's_sign": {"agree": 1, "disagree": 0, "too_close_to_tell": 2}, "on_each_pair's_order": {"agree": 2, "disagree": 0, "too_close_to_tell": 1}, "mean_difference": -0.02, "mean_absolute_difference_as_percent_of_the_mean_size": 9.8, "mean_absolute_difference_in_changes_between_members_as_percent_of_their_mean_size": 9.8}, "RPBE against HSE06": {"on_each_member's_sign": {"agree": 1, "disagree": 0, "too_close_to_tell": 2}, "on_each_pair's_order": {"agree": 2, "disagree": 0, "too_close_to_tell": 1}, "mean_difference": -0.0133, "mean_absolute_difference_as_percent_of_the_mean_size": 6.6, "mean_absolute_difference_in_changes_between_members_as_percent_of_their_mean_size": 6.6}}}, {"quantity": "the reverse barrier, in eV", "methods_and_checks": ["Plane-wave PAW DFT, with waves that fade out about a cutoff of 510 eV and end at 561, the one k-point (¼, ¼, ¼) and 0.01 eV of Gaussian smearing. A learned potential proposed each route, and r²SCAN and HSE06 each relaxed its ends and its elastic band, unless a member's note says otherwise. The other hybrids are single points on HSE06's path, and the other functionals on r²SCAN's. Each member has its own lowest route, so the partner atoms can differ, as well as what the series changes. A route has a start and an end. Each is this route's own local minimum, with the reactants or the products side by side, and their lowest form can lie well under it. A site alone was relaxed once from the clean stack's structure, with no search for lower forms. Against 10 measured activation energies of H₂'s reaction with dangling bonds and of the H's loss, with zero-point terms, HSE06 was 0.35 eV off on average (16% of their size). That missed our marks, but beat predicting no change between like cases. The others' mean misses were: HISS 0.36 eV (17%), r²SCAN 0.39 eV (18%). At the Si and Ge of a channel, its barriers counted from H₂ in the gas were on average 0.33 eV too low (21%), and its energies to free an H atom 0.48 eV too high (18%). Some of the measured barriers count from H₂ dissolved in the oxide, which could move that first error by 0.1 eV (6%) either way. Those are all in Si, SiGe, SiC or SiO₂, and no other material's, passivant's or step's energy was checked."], "members": [{"member": "at a depth of 1.1 Å (O109, which was bonded to two Hf and one Si)", "note": "In HSE06 and r²SCAN the step between the relaxed ends differs from its name, as Si98–H239 also forms. In HSE06 the program warned that an end may lie above its minimum, which would make the barrier from it too low. In HSE06 the path passes a well of at least 0.47 eV, so it is more than one step, and only one of its tops was climbed. In HSE06 the path dips at least 0.07 eV under its end on that side of the top, so the barrier from that dip is higher. In r²SCAN the path passes a well of at least 0.38 eV, so it is more than one step, and only one of its tops was climbed. In r²SCAN another route's start, with the reactants placed otherwise, lies 0.06 eV under this one's, so the barrier from there is that much higher. The two paths differ in whether Hf224–H238 changes, so some of the functionals' spread may come from that.", "HSE06": 1.06, "HISS": 1.16, "r²SCAN": 1.03, "r²SCAN+rVV10": 1.02, "RPBE": 0.99}, {"member": "at a depth of 2.7 Å (O226, which was bonded to three Hf)", "note": "In HSE06 and r²SCAN the start reacted as it relaxed, so it was relaxed again with Hf224–H238, Hf166–H239 and Hf138–H238 held apart, at about a learned potential's distance. It is no minimum, and energies that count from it depend on that distance. In HSE06 and r²SCAN the start's H₂ is stretched, so it is bound to the site and not free. In HSE06 and r²SCAN the program warned that the band's barrier is doubtful. In HSE06 and r²SCAN no point of the path is higher than its start, which stands for the top.", "HSE06": 2.06, "HISS": 2.21, "r²SCAN": 2.09, "r²SCAN+rVV10": 2.07, "RPBE": 1.94}, {"member": "at a depth of 6.5 Å (O140, which was bonded to three Hf)", "note": "In HSE06 and r²SCAN the start reacted as it relaxed, so it was relaxed again with Hf190–H239, Hf148–H238 and Hf171–H238 held apart, at about a learned potential's distance. It is no minimum, and energies that count from it depend on that distance. In HSE06 and r²SCAN the start's H₂ is stretched, so it is bound to the site and not free. In HSE06 and r²SCAN the program warned that the band's barrier is doubtful. In HSE06 and r²SCAN no point of the path is higher than its start, which stands for the top.", "HSE06": 2.01, "HISS": 2.2, "r²SCAN": 1.96, "r²SCAN+rVV10": 1.94, "RPBE": 1.77}], "agreement": {"margin": 0.05, "all methods": {"on_each_member's_sign": {"agree": 3, "disagree": 0}, "on_each_pair's_order": {"agree": 2, "disagree": 0, "too_close_to_tell": 1}}, "HISS against HSE06": {"on_each_member's_sign": {"agree": 3, "disagree": 0}, "on_each_pair's_order": {"agree": 2, "disagree": 0, "too_close_to_tell": 1}, "mean_difference": 0.147, "mean_absolute_difference_as_percent_of_the_mean_size": 8.6, "mean_absolute_difference_in_changes_between_members_as_percent_of_their_mean_size": 9.0}, "r²SCAN against HSE06": {"on_each_member's_sign": {"agree": 3, "disagree": 0}, "on_each_pair's_order": {"agree": 2, "disagree": 0, "too_close_to_tell": 1}, "mean_difference": -0.0167, "mean_absolute_difference_as_percent_of_the_mean_size": 2.1, "mean_absolute_difference_in_changes_between_members_as_percent_of_their_mean_size": 8.0}, "r²SCAN+rVV10 against HSE06": {"on_each_member's_sign": {"agree": 3, "disagree": 0}, "on_each_pair's_order": {"agree": 2, "disagree": 0, "too_close_to_tell": 1}, "mean_difference": -0.0333, "mean_absolute_difference_as_percent_of_the_mean_size": 2.3, "mean_absolute_difference_in_changes_between_members_as_percent_of_their_mean_size": 8.0}, "RPBE against HSE06": {"on_each_member's_sign": {"agree": 3, "disagree": 0}, "on_each_pair's_order": {"agree": 2, "disagree": 0, "too_close_to_tell": 1}, "mean_difference": -0.143, "mean_absolute_difference_as_percent_of_the_mean_size": 8.4, "mean_absolute_difference_in_changes_between_members_as_percent_of_their_mean_size": 17.0}}}, {"quantity": "the reaction energy, in eV", "methods_and_checks": ["Plane-wave PAW DFT, with waves that fade out about a cutoff of 510 eV and end at 561, the one k-point (¼, ¼, ¼) and 0.01 eV of Gaussian smearing. A learned potential proposed each route, and r²SCAN and HSE06 each relaxed its ends and its elastic band, unless a member's note says otherwise. The other hybrids are single points on HSE06's path, and the other functionals on r²SCAN's. Each member has its own lowest route, so the partner atoms can differ, as well as what the series changes. A route has a start and an end. Each is this route's own local minimum, with the reactants or the products side by side, and their lowest form can lie well under it. A site alone was relaxed once from the clean stack's structure, with no search for lower forms. Against 10 measured activation energies of H₂'s reaction with dangling bonds and of the H's loss, with zero-point terms, HSE06 was 0.35 eV off on average (16% of their size). That missed our marks, but beat predicting no change between like cases. The others' mean misses were: HISS 0.36 eV (17%), r²SCAN 0.39 eV (18%). At the Si and Ge of a channel, its barriers counted from H₂ in the gas were on average 0.33 eV too low (21%), and its energies to free an H atom 0.48 eV too high (18%). Some of the measured barriers count from H₂ dissolved in the oxide, which could move that first error by 0.1 eV (6%) either way. Those are all in Si, SiGe, SiC or SiO₂, and no other material's, passivant's or step's energy was checked."], "members": [{"member": "at a depth of 1.1 Å (O109, which was bonded to two Hf and one Si)", "note": "In HSE06 and r²SCAN the step between the relaxed ends differs from its name, as Si98–H239 also forms. In HSE06 the program warned that an end may lie above its minimum, which would make the barrier from it too low. In HSE06 the path passes a well of at least 0.47 eV, so it is more than one step, and only one of its tops was climbed. In HSE06 the path dips at least 0.07 eV under its end on that side of the top, so the barrier from that dip is higher. In r²SCAN the path passes a well of at least 0.38 eV, so it is more than one step, and only one of its tops was climbed. In r²SCAN another route's start, with the reactants placed otherwise, lies 0.06 eV under this one's, so the barrier from there is that much higher. The two paths differ in whether Hf224–H238 changes, so some of the functionals' spread may come from that.", "HSE06": -0.44, "HISS": -0.47, "r²SCAN": -0.5, "r²SCAN+rVV10": -0.47, "RPBE": -0.41}, {"member": "at a depth of 2.7 Å (O226, which was bonded to three Hf)", "note": "In HSE06 and r²SCAN the start reacted as it relaxed, so it was relaxed again with Hf224–H238, Hf166–H239 and Hf138–H238 held apart, at about a learned potential's distance. It is no minimum, and energies that count from it depend on that distance. In HSE06 and r²SCAN the start's H₂ is stretched, so it is bound to the site and not free. In HSE06 and r²SCAN the program warned that the band's barrier is doubtful. In HSE06 and r²SCAN no point of the path is higher than its start, which stands for the top.", "HSE06": -2.06, "HISS": -2.21, "r²SCAN": -2.09, "r²SCAN+rVV10": -2.07, "RPBE": -1.94}, {"member": "at a depth of 6.5 Å (O140, which was bonded to three Hf)", "note": "In HSE06 and r²SCAN the start reacted as it relaxed, so it was relaxed again with Hf190–H239, Hf148–H238 and Hf171–H238 held apart, at about a learned potential's distance. It is no minimum, and energies that count from it depend on that distance. In HSE06 and r²SCAN the start's H₂ is stretched, so it is bound to the site and not free. In HSE06 and r²SCAN the program warned that the band's barrier is doubtful. In HSE06 and r²SCAN no point of the path is higher than its start, which stands for the top.", "HSE06": -2.01, "HISS": -2.2, "r²SCAN": -1.96, "r²SCAN+rVV10": -1.94, "RPBE": -1.77}], "agreement": {"margin": 0.05, "all methods": {"on_each_member's_sign": {"agree": 3, "disagree": 0}, "on_each_pair's_order": {"agree": 2, "disagree": 0, "too_close_to_tell": 1}}, "HISS against HSE06": {"on_each_member's_sign": {"agree": 3, "disagree": 0}, "on_each_pair's_order": {"agree": 2, "disagree": 0, "too_close_to_tell": 1}, "mean_difference": -0.123, "mean_absolute_difference_as_percent_of_the_mean_size": 8.2, "mean_absolute_difference_in_changes_between_members_as_percent_of_their_mean_size": 9.9}, "r²SCAN against HSE06": {"on_each_member's_sign": {"agree": 3, "disagree": 0}, "on_each_pair's_order": {"agree": 2, "disagree": 0, "too_close_to_tell": 1}, "mean_difference": -0.0133, "mean_absolute_difference_as_percent_of_the_mean_size": 3.1, "mean_absolute_difference_in_changes_between_members_as_percent_of_their_mean_size": 6.8}, "r²SCAN+rVV10 against HSE06": {"on_each_member's_sign": {"agree": 3, "disagree": 0}, "on_each_pair's_order": {"agree": 2, "disagree": 0, "too_close_to_tell": 1}, "mean_difference": 0.01, "mean_absolute_difference_as_percent_of_the_mean_size": 2.4, "mean_absolute_difference_in_changes_between_members_as_percent_of_their_mean_size": 6.2}, "RPBE against HSE06": {"on_each_member's_sign": {"agree": 3, "disagree": 0}, "on_each_pair's_order": {"agree": 2, "disagree": 0, "too_close_to_tell": 1}, "mean_difference": 0.13, "mean_absolute_difference_as_percent_of_the_mean_size": 8.6, "mean_absolute_difference_in_changes_between_members_as_percent_of_their_mean_size": 13.0}}}, {"quantity": "the top's height over the separated reactants, with the site neutral, any molecule in the gas and any carrier at the band edge of Si, in eV", "methods_and_checks": ["Plane-wave PAW DFT, with waves that fade out about a cutoff of 510 eV and end at 561, the one k-point (¼, ¼, ¼) and 0.01 eV of Gaussian smearing. A learned potential proposed each route, and r²SCAN and HSE06 each relaxed its ends and its elastic band, unless a member's note says otherwise. The other hybrids are single points on HSE06's path, and the other functionals on r²SCAN's. Each member has its own lowest route, so the partner atoms can differ, as well as what the series changes. A route has a start and an end. Each is this route's own local minimum, with the reactants or the products side by side, and their lowest form can lie well under it. A site alone was relaxed once from the clean stack's structure, with no search for lower forms. Against 10 measured activation energies of H₂'s reaction with dangling bonds and of the H's loss, with zero-point terms, HSE06 was 0.35 eV off on average (16% of their size). That missed our marks, but beat predicting no change between like cases. The others' mean misses were: HISS 0.36 eV (17%), r²SCAN 0.39 eV (18%). At the Si and Ge of a channel, its barriers counted from H₂ in the gas were on average 0.33 eV too low (21%), and its energies to free an H atom 0.48 eV too high (18%). Some of the measured barriers count from H₂ dissolved in the oxide, which could move that first error by 0.1 eV (6%) either way. Those are all in Si, SiGe, SiC or SiO₂, and no other material's, passivant's or step's energy was checked."], "members": [{"member": "at a depth of 1.1 Å (O109, which was bonded to two Hf and one Si)", "note": "In HSE06 and r²SCAN the step between the relaxed ends differs from its name, as Si98–H239 also forms. In HSE06 the program warned that an end may lie above its minimum, which would make the barrier from it too low. In HSE06 the path passes a well of at least 0.47 eV, so it is more than one step, and only one of its tops was climbed. In HSE06 the path dips at least 0.07 eV under its end on that side of the top, so the barrier from that dip is higher. In r²SCAN the path passes a well of at least 0.38 eV, so it is more than one step, and only one of its tops was climbed. In r²SCAN another route's start, with the reactants placed otherwise, lies 0.06 eV under this one's, so the barrier from there is that much higher. The two paths differ in whether Hf224–H238 changes, so some of the functionals' spread may come from that.", "HSE06": 1.06, "HISS": 1.11, "r²SCAN": 0.94, "r²SCAN+rVV10": 0.85, "RPBE": 1.33}, {"member": "at a depth of 2.7 Å (O226, which was bonded to three Hf)", "note": "In HSE06 and r²SCAN the start reacted as it relaxed, so it was relaxed again with Hf224–H238, Hf166–H239 and Hf138–H238 held apart, at about a learned potential's distance. It is no minimum, and energies that count from it depend on that distance. In HSE06 and r²SCAN the start's H₂ is stretched, so it is bound to the site and not free. In HSE06 and r²SCAN the program warned that the band's barrier is doubtful. In HSE06 and r²SCAN no point of the path is higher than its start, which stands for the top.", "HSE06": 0.65, "HISS": 0.65, "r²SCAN": 0.57, "r²SCAN+rVV10": 0.47, "RPBE": 0.94}, {"member": "at a depth of 6.5 Å (O140, which was bonded to three Hf)", "note": "In HSE06 and r²SCAN the start reacted as it relaxed, so it was relaxed again with Hf190–H239, Hf148–H238 and Hf171–H238 held apart, at about a learned potential's distance. It is no minimum, and energies that count from it depend on that distance. In HSE06 and r²SCAN the start's H₂ is stretched, so it is bound to the site and not free. In HSE06 and r²SCAN the program warned that the band's barrier is doubtful. In HSE06 and r²SCAN no point of the path is higher than its start, which stands for the top.", "HSE06": 0.77, "HISS": 0.77, "r²SCAN": 0.66, "r²SCAN+rVV10": 0.54, "RPBE": 1.05}], "agreement": {"margin": 0.05, "all methods": {"on_each_member's_sign": {"agree": 3, "disagree": 0}, "on_each_pair's_order": {"agree": 3, "disagree": 0}}, "HISS against HSE06": {"on_each_member's_sign": {"agree": 3, "disagree": 0}, "on_each_pair's_order": {"agree": 3, "disagree": 0}, "mean_difference": 0.0167, "mean_absolute_difference_as_percent_of_the_mean_size": 2.0, "mean_absolute_difference_in_changes_between_members_as_percent_of_their_mean_size": 12.2}, "r²SCAN against HSE06": {"on_each_member's_sign": {"agree": 3, "disagree": 0}, "on_each_pair's_order": {"agree": 3, "disagree": 0}, "mean_difference": -0.103, "mean_absolute_difference_as_percent_of_the_mean_size": 12.5, "mean_absolute_difference_in_changes_between_members_as_percent_of_their_mean_size": 9.8}, "r²SCAN+rVV10 against HSE06": {"on_each_member's_sign": {"agree": 3, "disagree": 0}, "on_each_pair's_order": {"agree": 3, "disagree": 0}, "mean_difference": -0.207, "mean_absolute_difference_as_percent_of_the_mean_size": 25.0, "mean_absolute_difference_in_changes_between_members_as_percent_of_their_mean_size": 12.2}, "RPBE against HSE06": {"on_each_member's_sign": {"agree": 3, "disagree": 0}, "on_each_pair's_order": {"agree": 3, "disagree": 0}, "mean_difference": 0.28, "mean_absolute_difference_as_percent_of_the_mean_size": 33.9, "mean_absolute_difference_in_changes_between_members_as_percent_of_their_mean_size": 4.9}}}]}